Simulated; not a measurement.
{"formula": "VNiRhGa", "space_group": "F-43m", "property": "magnetocrystalline anisotropy and orbital moments", "method": {"name": "r²SCAN with spin–orbit coupling, by second variation with a local stand-in for r²SCAN's exchange–correlation kernel in the spins' response", "program": "dft", "known_error": "We haven't tested its orbital moments against measurements."}, "notes": ["Orbital moments are means over a site's atoms, within atomic spheres, in second variation, and positive where parallel to the atom's spin.", "The finest k-mesh has 729 points, with 42 empty bands and a smearing of 0.1 eV.", "The remaining notes are on the crystal's structure and ground state.", "r²SCAN can give a metal moments that are too large, or that the real one lacks, and can choose the wrong order."], "caution": "The crystal's structure or ground state is in some doubt; see the notes after the results.", "values": {"anisotropy_constant_MJ_per_m3": null, "spin_magnetisation_T": 0.53, "orbital_moments_μB": {"spins along a": {"V": -0.008, "Ni": 0.035, "Rh": -0.006}}}, "structure": {"cell": {"a": 5.918}, "sites": [["V", "4a", 0, 0, 0], ["Ni", "4c", 0.25, 0.25, 0.25], ["Rh", "4d", 0.75, 0.75, 0.75], ["Ga", "4b", 0.5, 0.5, 0.5]], "relaxed_in": "r²SCAN", "starting_structure": "a calculated one from the Open Quantum Materials Database"}, "ground_state": {"method": "r²SCAN", "program": "dft", "energy_above_hull_meV_per_atom": 59, "magnetic_order": "ferromagnetic", "kind_of_order_is_decided_in_this_method": false}, "notes_on_the_results": {"notes": ["Spin–orbit coupling is added to the collinear state by second variation. In r²SCAN the spin moments within atomic spheres are V 1.40, Ni 0.71, Rh 0.14 μB.", "The crystal and its order are cubic, so to second order in the coupling no direction is favoured. The fourth-order constant that is left isn't calculated. In a metal it is usually some hundredths of a MJ/m³, but can be much more where an atom has a large orbital moment.", "The remaining notes are on the crystal's structure and ground state.", "The magnetic order is undecided, since the lowest states are too close to rank with confidence."]}, "run_times": {"this_property": ["r²SCAN single point with force-theorem magnetic anisotropy (4 atoms, 9×9×9 k-mesh, spin-polarised): 49 s on 4 vCPUs (Intel Xeon)."]}}